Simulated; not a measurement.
{"series": "recombinative desorption, as the crystal changes (reaction: H* + H* → H₂(g); face: (001)-2×1; cover of the other sites: H; site: neighbouring atoms of two dimers in one row; a guest atom: with one P atom as the first atom's partner in its dimer)", "what_changes": "the crystal", "about": "These values are gathered from the members' own records, and the series may have further members that aren't given here. A pair of members is compared in the methods that have both. The methods disagree on it if two put it in opposite orders, each by more than any stated margin, and it's otherwise too close to tell if one is within that margin. Signs are counted likewise. A percentage is null where the mean size is within the margin. Agreement between methods doesn't show that they're right.", "quantities": [{"quantity": "the barrier from the lowest earlier minimum on the surface to the saddle, in eV", "methods_and_checks": ["Plane-wave PAW DFT on slabs in the DFT code, with no zero-point terms. A learned potential proposed the structures, r²SCAN+rVV10 converged them, and any other method is a single point on those. This sort of step missed our check against measurements. Against 6 measured barriers to the desorption of H₂ from Si, Ge and diamond, and of HCl and HBr from Ge, with zero-point terms added and the lowest of our mechanisms for each, r²SCAN+rVV10 was off by 0.33 eV on average (15% of their mean size), and too high in 4. On the same structures the error was 0.34 eV (15%) in HSE06-D3(BJ), 0.43 eV (19%) in rev-vdW-DF2, 0.49 eV (21%) in RPBE. Of 8 differences over 0.3 eV between those cases, r²SCAN+rVV10 had the right sign in 8, and was off by 0.63 eV (39%) on average. Most of the references rest on desorption peaks with an assumed prefactor, and are uncertain by about 15%. The largest misses, on diamond, are each for one mechanism. RPBE has no dispersion term, so can put a state that dispersion binds, as it does a large adsorbed molecule, far too high. The methods' agreement is therefore also counted without it."], "members": [{"member": "Ge, at neighbouring atoms of two dimers in one row (Ge–H and Ge–H)", "r²SCAN+rVV10": 1.64, "HSE06-D3(BJ)": 1.72, "rev-vdW-DF2": 1.33, "RPBE": 1.39}, {"member": "Si, at neighbouring atoms of two dimers in one row (Si–H and Si–H)", "r²SCAN+rVV10": 2.34, "HSE06-D3(BJ)": 2.32, "rev-vdW-DF2": 2.09, "RPBE": 2.13}], "agreement": {"margin": 0.03, "all methods but RPBE": {"on_each_member's_sign": {"agree": 2, "disagree": 0}, "on_each_pair's_order": {"agree": 1, "disagree": 0}}, "all methods": {"on_each_member's_sign": {"agree": 2, "disagree": 0}, "on_each_pair's_order": {"agree": 1, "disagree": 0}}, "HSE06-D3(BJ) against r²SCAN+rVV10": {"on_each_member's_sign": {"agree": 2, "disagree": 0}, "on_each_pair's_order": {"agree": 1, "disagree": 0}, "mean_difference": 0.03, "mean_absolute_difference_as_percent_of_the_mean_size": 2.5, "mean_absolute_difference_in_changes_between_members_as_percent_of_their_mean_size": 14.3}, "rev-vdW-DF2 against r²SCAN+rVV10": {"on_each_member's_sign": {"agree": 2, "disagree": 0}, "on_each_pair's_order": {"agree": 1, "disagree": 0}, "mean_difference": -0.28, "mean_absolute_difference_as_percent_of_the_mean_size": 14.1, "mean_absolute_difference_in_changes_between_members_as_percent_of_their_mean_size": 8.6}, "RPBE against r²SCAN+rVV10": {"on_each_member's_sign": {"agree": 2, "disagree": 0}, "on_each_pair's_order": {"agree": 1, "disagree": 0}, "mean_difference": -0.23, "mean_absolute_difference_as_percent_of_the_mean_size": 11.6, "mean_absolute_difference_in_changes_between_members_as_percent_of_their_mean_size": 5.7}}}, {"quantity": "the largest rise on the whole way from the reactants to the products, any desorption included, in eV", "methods_and_checks": ["Plane-wave PAW DFT on slabs in the DFT code, with no zero-point terms. A learned potential proposed the structures, r²SCAN+rVV10 converged them, and any other method is a single point on those. This sort of step missed our check against measurements. Against 6 measured barriers to the desorption of H₂ from Si, Ge and diamond, and of HCl and HBr from Ge, with zero-point terms added and the lowest of our mechanisms for each, r²SCAN+rVV10 was off by 0.33 eV on average (15% of their mean size), and too high in 4. On the same structures the error was 0.34 eV (15%) in HSE06-D3(BJ), 0.43 eV (19%) in rev-vdW-DF2, 0.49 eV (21%) in RPBE. Of 8 differences over 0.3 eV between those cases, r²SCAN+rVV10 had the right sign in 8, and was off by 0.63 eV (39%) on average. Most of the references rest on desorption peaks with an assumed prefactor, and are uncertain by about 15%. The largest misses, on diamond, are each for one mechanism. RPBE has no dispersion term, so can put a state that dispersion binds, as it does a large adsorbed molecule, far too high. The methods' agreement is therefore also counted without it."], "members": [{"member": "Ge, at neighbouring atoms of two dimers in one row (Ge–H and Ge–H)", "r²SCAN+rVV10": 1.64, "HSE06-D3(BJ)": 1.72, "rev-vdW-DF2": 1.33, "RPBE": 1.39}, {"member": "Si, at neighbouring atoms of two dimers in one row (Si–H and Si–H)", "r²SCAN+rVV10": 2.34, "HSE06-D3(BJ)": 2.35, "rev-vdW-DF2": 2.25, "RPBE": 2.13}], "agreement": {"margin": 0.03, "all methods but RPBE": {"on_each_member's_sign": {"agree": 2, "disagree": 0}, "on_each_pair's_order": {"agree": 1, "disagree": 0}}, "all methods": {"on_each_member's_sign": {"agree": 2, "disagree": 0}, "on_each_pair's_order": {"agree": 1, "disagree": 0}}, "HSE06-D3(BJ) against r²SCAN+rVV10": {"on_each_member's_sign": {"agree": 2, "disagree": 0}, "on_each_pair's_order": {"agree": 1, "disagree": 0}, "mean_difference": 0.045, "mean_absolute_difference_as_percent_of_the_mean_size": 2.3, "mean_absolute_difference_in_changes_between_members_as_percent_of_their_mean_size": 10.0}, "rev-vdW-DF2 against r²SCAN+rVV10": {"on_each_member's_sign": {"agree": 2, "disagree": 0}, "on_each_pair's_order": {"agree": 1, "disagree": 0}, "mean_difference": -0.2, "mean_absolute_difference_as_percent_of_the_mean_size": 10.1, "mean_absolute_difference_in_changes_between_members_as_percent_of_their_mean_size": 31.4}, "RPBE against r²SCAN+rVV10": {"on_each_member's_sign": {"agree": 2, "disagree": 0}, "on_each_pair's_order": {"agree": 1, "disagree": 0}, "mean_difference": -0.23, "mean_absolute_difference_as_percent_of_the_mean_size": 11.6, "mean_absolute_difference_in_changes_between_members_as_percent_of_their_mean_size": 5.7}}}, {"quantity": "the reaction energy, in eV", "methods_and_checks": ["Plane-wave PAW DFT on slabs in the DFT code, with no zero-point terms. A learned potential proposed the structures, r²SCAN+rVV10 converged them, and any other method is a single point on those. This sort of step missed our check against measurements. Against 6 measured barriers to the desorption of H₂ from Si, Ge and diamond, and of HCl and HBr from Ge, with zero-point terms added and the lowest of our mechanisms for each, r²SCAN+rVV10 was off by 0.33 eV on average (15% of their mean size), and too high in 4. On the same structures the error was 0.34 eV (15%) in HSE06-D3(BJ), 0.43 eV (19%) in rev-vdW-DF2, 0.49 eV (21%) in RPBE. Of 8 differences over 0.3 eV between those cases, r²SCAN+rVV10 had the right sign in 8, and was off by 0.63 eV (39%) on average. Most of the references rest on desorption peaks with an assumed prefactor, and are uncertain by about 15%. The largest misses, on diamond, are each for one mechanism. RPBE has no dispersion term, so can put a state that dispersion binds, as it does a large adsorbed molecule, far too high. The methods' agreement is therefore also counted without it."], "members": [{"member": "Ge, at neighbouring atoms of two dimers in one row (Ge–H and Ge–H)", "r²SCAN+rVV10": 1.51, "HSE06-D3(BJ)": 1.53, "rev-vdW-DF2": 1.04, "RPBE": 0.94}, {"member": "Si, at neighbouring atoms of two dimers in one row (Si–H and Si–H)", "r²SCAN+rVV10": 2.33, "HSE06-D3(BJ)": 2.35, "rev-vdW-DF2": 2.25, "RPBE": 2.1}], "agreement": {"margin": 0.03, "all methods but RPBE": {"on_each_member's_sign": {"agree": 2, "disagree": 0}, "on_each_pair's_order": {"agree": 1, "disagree": 0}}, "all methods": {"on_each_member's_sign": {"agree": 2, "disagree": 0}, "on_each_pair's_order": {"agree": 1, "disagree": 0}}, "HSE06-D3(BJ) against r²SCAN+rVV10": {"on_each_member's_sign": {"agree": 2, "disagree": 0}, "on_each_pair's_order": {"agree": 1, "disagree": 0}, "mean_difference": 0.02, "mean_absolute_difference_as_percent_of_the_mean_size": 1.0, "mean_absolute_difference_in_changes_between_members_as_percent_of_their_mean_size": 0.0}, "rev-vdW-DF2 against r²SCAN+rVV10": {"on_each_member's_sign": {"agree": 2, "disagree": 0}, "on_each_pair's_order": {"agree": 1, "disagree": 0}, "mean_difference": -0.275, "mean_absolute_difference_as_percent_of_the_mean_size": 14.3, "mean_absolute_difference_in_changes_between_members_as_percent_of_their_mean_size": 47.6}, "RPBE against r²SCAN+rVV10": {"on_each_member's_sign": {"agree": 2, "disagree": 0}, "on_each_pair's_order": {"agree": 1, "disagree": 0}, "mean_difference": -0.4, "mean_absolute_difference_as_percent_of_the_mean_size": 20.8, "mean_absolute_difference_in_changes_between_members_as_percent_of_their_mean_size": 41.5}}}]}